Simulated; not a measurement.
{"formula": "C13H19NO3", "space_group": "P2_1", "property": "effective masses", "method": {"name": "r²SCAN+rVV10 without spin–orbit coupling or phonons, as the bare bands' conductivity masses, averaged over each edge's carriers at 300 K", "program": "The DFT code and BoltzTraP2 26.3.1"}, "notes": ["A carrier's mass is the harmonic mean over directions.", "The distance to the next band is the least at one k-point, among the states within 0.1 eV of the edge.", "Values are capped at 50 mₑ. A heavier mass is only rough, and the interpolation's noise can make it far too light.", "Coordinates of k are in the reciprocal axes of the conventional cell.", "The remaining notes are on the crystal's structure and ground state.", "In a crystal of molecules, the gap in r²SCAN+rVV10 was typically 35 to 45% narrower than by G₀W₀ in our tests."], "caution": "Some of these results are doubtful; see the notes after them.", "structure": {"cell": {"a": 6.703, "b": 6.843, "c": 12.481, "beta": 91.95}, "sites": [["C", "2a", 0.0076, 0, 0.164], ["C", "2a", 0.0219, 0.1637, 0.3915], ["C", "2a", 0.0551, 0.215, 0.1907], ["C", "2a", 0.0949, 0.1815, 0.496], ["C", "2a", 0.1214, 0.2473, 0.3059], ["C", "2a", 0.1592, 0.5125, 0.9221], ["C", "2a", 0.1942, 0.9808, 0.7801], ["C", "2a", 0.2722, 0.284, 0.5179], ["C", "2a", 0.2827, 0.6771, 0.8759], ["C", "2a", 0.2916, 0.3574, 0.3301], ["C", "2a", 0.3692, 0.3762, 0.4347], ["C", "2a", 0.4544, 0.7515, 0.9463], ["C", "2a", 0.469, 0.8685, 0.3554], ["H", "2a", -0.0071, 0.4677, 0.0509], ["H", "2a", 0.0189, 0.1127, 0.5615], ["H", "2a", 0.0562, 0.4285, 0.766], ["H", "2a", 0.0705, 0.08, 0.7613], ["H", "2a", 0.1132, 0.5795, 0.6237], ["H", "2a", 0.1423, 0.7785, 0.0991], ["H", "2a", 0.1781, 0.2596, 0.1409], ["H", "2a", 0.2522, 0.9284, 0.7039], ["H", "2a", 0.2435, 0.3756, 0.9291], ["H", "2a", 0.3113, 0.0649, 0.822], ["H", "2a", 0.3453, 0.6204, 0.8012], ["H", "2a", 0.3696, 0.427, 0.2655], ["H", "2a", 0.3548, 0.7964, 0.402], ["H", "2a", 0.4059, 0.7963, 0.0249], ["H", "2a", 0.4363, 0.8461, 0.2704], ["H", "2a", 0.4331, 0.1369, 0.0447], ["H", "2a", 0.4693, 1.0247, 0.3731], ["H", "2a", 0.5055, 0.4579, 0.4496], ["H", "2a", 0.4737, 0.3772, 0.0899], ["O", "2a", 0.0862, 0.5682, 0.023], ["O", "2a", 0.181, 0.9023, 0.1336], ["O", "2a", 0.339, 0.2847, 0.6219], ["N", "2a", 0.1276, 0.8246, 0.849]], "relaxed_in": "r²SCAN+rVV10", "starting_structure": "a measured one from the Crystallography Open Database"}, "values": {"electron_mass_mₑ": 2.1, "electron_masses_by_direction_mₑ": {"along a": 1.2, "along b": 1.7, "normal to the ab plane": "over 50"}, "electron_density_of_states_mass_mₑ": 2.5, "effective_density_of_conduction_states_at_300_K_per_cm3": 1e+20, "conduction_bottom_at": "zone-boundary point k = (0.5, 0, 0)", "distance_to_the_next_conduction_band_eV": 0.53, "hole_mass_mₑ": 11, "hole_masses_by_direction_mₑ": {"at 9° from a": 7.3, "at 9° from the normal to the ab plane": 11, "along b": 22}, "hole_density_of_states_mass_mₑ": 10, "effective_density_of_valence_states_at_300_K_per_cm3": 8.1e+20, "valence_top_at": "Γ", "distance_to_the_next_valence_band_eV": 0.0}, "ground_state": {"method": "r²SCAN+rVV10", "program": "dft", "energy_above_hull_meV_per_atom": 171, "magnetic_order": "none"}, "notes_on_the_results": {"notes": ["Electrons, whose edge lies at the zone-boundary point k = (0.5, 0, 0): 1.25 mₑ along a, 1.69 along b and 110 normal to the ab plane, with a harmonic mean of 2.14. Their density-of-states mass, with all bands and valleys, is 2.55 mₑ. At the edge's own wavevector, the next band lies 0.69 eV higher. Among the states within 0.1 eV of the edge, that vertical distance falls to about 0.53 eV.", "The remaining notes are on the crystal's structure and ground state.", "Its volume ends 5% smaller than in the measured structure from which it began. The calculation leaves out thermal and zero-point expansion."], "on_the_method": {"known_error": "We have no test on crystals of molecules or on bands as narrow as its holes', whose masses depend strongly on the functional, and whose real carriers often hop as small polarons."}}, "run_times": {"this_property": ["r²SCAN+rVV10 single point with band energies, 6 runs (72 atoms, 18 k-points): from 10 s (bands at 1 k-point) to 1.9 min (bands at 320 k-points) on 16 vCPUs (AMD EPYC), summing to 7.1 min.", "BoltzTraP2, band interpolation and Boltzmann transport (72 atoms, 6 bands, 470 irreducible k-points): 3 s on 4 vCPUs (Intel Xeon).", "Together these used 1.9 vCPU-hours."]}}